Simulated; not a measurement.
{"formula": "CrSnGeO6", "space_group": "P4_2nm", "property": "Bader charges", "method": {"name": "r²SCAN+U (U = 1 eV on Cr), with Bader's analysis of the density", "program": "our DFT code", "known_error": "In our tests on over 100 crystals, our DFT code's and VASP's mean charges of an element differed by 0.01 e in the median, and by about 0.3 e at most, in perchlorates, where our DFT code's match a calculation with all the electrons."}, "notes": ["A Bader charge is not an oxidation state: in a salt it's usually smaller, and in an alloy it also counts how the atoms share the space.", "Our own script averages the atoms' charges, and gives any maximum of the density on a bond between two like atoms of a non-metal or metalloid to those atoms.", "The values leave out spin–orbit coupling.", "The remaining notes are on the crystal's structure and ground state.", "r²SCAN+U can choose the wrong magnetic order, or give one to a crystal that really has none."], "caution": "The crystal's structure or ground state is in some doubt; see the notes after the results.", "values": {"mean_charges_e": {"Cr": 2.13, "Sn": 2.63, "Ge": 2.57, "O": -1.22}, "mean_basin_volumes_Å3": {"Cr": 6.9, "Sn": 9.6, "Ge": 6.2, "O": 11.6}}, "structure": {"cell": {"a": 4.521, "c": 9.034}, "sites": [["Cr", "2a", 0, 0, 0], ["Sn", "2a", 0, 0, 0.3318], ["Ge", "2a", 0, 0, 0.6669], ["O", "4c", 0.1833, 0.1833, 0.8306], ["O", "4c", 0.2022, 0.2022, 0.5091], ["O", "4c", 0.2043, 0.2043, 0.1575]], "relaxed_in": "r²SCAN+U (U = 1 eV on Cr)", "starting_structure": "a calculated one from the Alexandria database"}, "ground_state": {"method": "r²SCAN+U", "program": "our DFT code", "energy_above_hull_meV_per_atom": 61, "magnetic_order": "ferromagnetic", "kind_of_order_is_decided_in_this_method": false}, "notes_on_the_results": {"notes": ["The remaining notes are on the crystal's structure and ground state.", "The magnetic order is undecided, since the lowest states are too close to rank with confidence.", "The gap depends on the order: in r²SCAN+U and on the same k-points, another state, with opposed spins and no net moment, has a gap that is 0.25 eV wider.", "In our tests on oxides of tetravalent or pentavalent Cr, so narrow a gap in r²SCAN with a U was typically a quarter of HSE06's. So it may be several times too narrow, though the only one that we could set against measurement was too wide."]}, "run_times": {"this_property": ["Our DFT code, r²SCAN+U single point with Bader charges (18 atoms, 200 k-points, spin-polarised): 93 s on 4 vCPUs (AMD EPYC)."]}}